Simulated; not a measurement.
{"formula": "Cs3Pb2CdCl9", "space_group": "P-3m1", "property": "refractive index and optical absorption", "method": {"name": "r²SCAN+rVV10 by independent particles, moved to HSE06's gap, without excitons, local fields, phonons or spin–orbit coupling", "program": "dft", "known_error": "In our tests on 54 crystals with direct gaps over 1.2 eV, it missed the refractive index measured below the gap by 3% on average, while Abbe numbers were about a quarter too high, and absorption near the edge was often only half the measured."}, "notes": ["If p, d or f levels of Pb form a band edge, spin–orbit coupling mixes them, which can shrink the spread between polarisations.", "The onsets share the error of HSE06's gap. In our tests on ten halides of Tl or Pb, HSE06 without spin–orbit coupling missed the measured gap by 0.3 eV on average, either way.", "In our tests on five halides of Tl or Pb, HSE06's gap with the coupling was 0.4 to 1.0 eV narrower than the measured one.", "The remaining notes are on the crystal's structure and ground state.", "Without spin–orbit coupling, the gap in r²SCAN+rVV10 of a halide of Tl or Pb is typically about 10% too narrow.", "With spin–orbit coupling a gap in r²SCAN+rVV10 is usually too narrow, so it needn't be nearer the real one than the gap without."], "caution": "Some of these results are doubtful; see the notes after them.", "values": {"refractive_index_at_long_wavelengths": 1.87, "electronic_permittivity": 3.51, "refractive_index_at_589_nm": 1.94, "birefringence_at_long_wavelengths": 0.001, "birefringence_at_589_nm": 0.002, "abbe_number": 18, "onset_of_direct_absorption_at_1_per_μm_eV": 3.81, "onset_above_band_gap_eV": 0.21, "onset_of_direct_absorption_at_10_per_μm_eV": 3.99, "direct_absorption_at_589_nm_per_μm": 0, "efficiency_of_an_ideal_solar_cell_0.5_μm_thick_by_direct_absorption_percent": 0.2}, "structure": {"cell": {"a": 7.755, "c": 9.497}, "sites": [["Cs", "1a", 0, 0, 0], ["Cs", "2d", "1/3", "2/3", 0.3371], ["Pb", "2d", "1/3", "2/3", 0.8227], ["Cd", "1b", 0, 0, 0.5], ["Cl", "3e", 0.5, 0, 0], ["Cl", "6i", 0.1582, 0.8418, 0.6581]], "relaxed_in": "r²SCAN+rVV10", "starting_structure": "a calculated one from the Alexandria database"}, "ground_state": {"method": "r²SCAN+rVV10", "program": "dft", "energy_above_hull_meV_per_atom": 17, "magnetic_order": "none"}, "notes_on_the_results": {"notes": ["Every transition is moved up by 0.45 eV, which makes the least direct gap 3.81 eV, as in HSE06. The band gap in HSE06 is 3.60 eV, and without phonons nothing is absorbed between the two.", "The transition across r²SCAN+rVV10's least direct gap, at Γ, is allowed: its Kane energy 2|p|²/m is 3.33 eV, as a mean over polarisations (0.00 across c and 10 along c).", "Some polarisation reaches 1 per μm at 3.81 eV, and at 3.94 eV all of them do, a spread of 0.13 eV. By axis, it is first reached at 3.94 eV across c and 3.81 eV along c.", "Up to 11 eV, the mean ε₂, smoothed by 0.1 eV, has peaks of 2.6 at 4.2 eV, 3.5 at 5.4 eV, 3.2 at 6.4 eV and 3.5 at 9.7 eV.", "Spin–orbit coupling, which is left out, narrows the least direct gap by 0.52 eV, and may move the onsets by as much. A solar cell's efficiency could be far from this one."]}, "run_times": {"this_property": ["HSE06 single point with band energies (15 atoms, 18 k-points, bands at 4 k-points): 14 s on 16 vCPUs (AMD EPYC).", "r²SCAN+rVV10 single point with independent-particle optics (15 atoms, 36 k-points, 155 bands, k·p interpolation between the k-points): 93 s on 4 vCPUs (Intel Xeon).", "r²SCAN+rVV10 single point with independent-particle optics (15 atoms, 36 k-points, 1 k-point for the optics, 35 empty bands): 57 s on 4 vCPUs (Intel Xeon).", "Together these used 14 vCPU-minutes."]}}